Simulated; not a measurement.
{"formula": "SmRh", "space_group": "Pm-3m", "property": "optical response and colour of a metal", "method": {"name": "r²SCAN", "program": "our DFT code", "known_error": "In our tests on 21 metals, its reflectance near 633 nm missed the measured one by 4 percentage points in the median, but by 19 to 28 in copper, TiN and AuAl₂, and in an earlier test by 38 in VN."}, "notes": ["The spectrum is that of independent particles, without local fields or spin–orbit coupling. The free electrons' damping isn't calculated, but taken as 0.1 eV. The transitions between bands are smeared by 0.1 eV, and their lifetimes, which would smooth peaks and dips, are left out.", "A reflectance is a flat surface's at normal incidence, and the colour is that of its mirror reflection in daylight. They and ε are means over polarisations. The film is free-standing and has that mean ε, and the sunlight is AM1.5G. The sphere is far smaller than the wavelength, and a value for a range is a mean over photon energy. The dip is the lowest clear local minimum from 390 to 750 nm, and its place is only rough.", "The 4f electrons of Sm are held in the core, so every transition from or to them is missing.", "The lowest plasmon is taken as the first energy at which ε₁ rises through zero with an ε₂ under 2, or under 5 if that zero is sharp. The strongest peak of energy loss can lie far higher. Over 8 eV ε₁ often grazes zero, so the plasmon can be many eV wide, and another zero could have counted. Its energy hasn't been tested against measurement.", "The remaining notes are on the crystal's structure and ground state.", "A real form can lie above another if it is made at high pressure or temperature. DFT can also misrank two forms, as r²SCAN puts rutile above anatase, and hcp Co above bcc.", "Sm is calculated as trivalent, with its 4f electrons held in the core, so their moment and levels are left out. Its PAW file is pslibrary's, regenerated with an added f projector that was set by agreement with VASP."], "structure": {"cell": {"a": 3.477}, "sites": [["Sm", "1a", 0, 0, 0], ["Rh", "1b", 0.5, 0.5, 0.5]], "relaxed_in": "r²SCAN", "starting_structure": "a measured one from the Crystallography Open Database"}, "values": {"unscreened_plasma_energy_of_free_electrons_eV": 4.22, "lowest_plasmon_eV": 11.4, "interband_onset_eV": null, "reflectance_percent": {"450 nm": 40, "550 nm": 42, "633 nm": 51, "650 nm": 52}, "permittivity_at_633_nm": {"ε1": -2.5, "ε2": 13}, "dip_in_reflectance": {"wavelength_nm": 450, "reflectance_percent": 40}, "interband_ε2": {"0.5 eV": 72, "0.75 eV": 46, "1 eV": 31, "1.25 eV": 23, "1.5 eV": 18, "2 eV": 13, "3 eV": 13, "5 eV": 9.3}, "plasmonic_quality_−ε1/ε2_at_633_nm": 0.19, "colour_CIELAB": {"L*": 72, "a*": 6, "b*": 4, "C*": 7}, "sunlight_absorbed_by_an_opaque_piece_percent": 42, "daylight_through_a_10_nm_film_percent": 37, "absorption_of_a_small_sphere_in_water_um2_per_um3": {"400 to 700 nm": 18, "700 to 1350 nm": 6.5}, "mean_interband_ε2_from_800_to_2500_nm": 35}, "ground_state": {"method": "r²SCAN", "program": "our DFT code", "energy_above_hull_meV_per_atom": 8, "magnetic_order_without_4f_moments": "none"}, "notes_on_the_results": {"notes": ["The mean ε₁ first rises through zero at 2.21 eV, but with an ε₂ of 11 that is too damped to count as a plasmon. The lowest zero that is sharp, or has little loss, is the plasmon at 11.40 eV.", "Up to 8 eV, the mean ε₂ of the transitions between bands has a local peak of 13 at 3.1 eV. It is already over 1 at 0.3 eV, the lowest energy that is looked at, so no onset is given. A clear window, in which it stays under 1 just above the plasmon, is looked for only where the plasmon lies under 5 eV.", "The absorption of a small sphere of it in water has no strong, clear peak between 0.5 and 5 eV, but rises to 53 μm² per μm³ by 5 eV. The sphere's plasmon needs ε₁ near −3.5 and a small ε₂.", "The remaining notes are on the crystal's structure and ground state.", "The crystal lies 8 meV per atom above another structure of this formula, one built by analogy with a form of CeRh, in space group Cmcm."]}, "run_times": {"this_property": ["Our DFT code, r²SCAN single point with independent-particle optics (2 atoms, 1,372 k-points, 23 empty bands): 26 s on 4 vCPUs (AMD EPYC)."]}}